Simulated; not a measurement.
{"formula": "K3CuAu2Cl9", "space_group": "P-3m1", "property": "relaxed structure and formation energy", "method": {"name": "r²SCAN+rVV10", "program": "dft", "known_error": "On compounds with a large volume per atom in our tests, it missed measured formation enthalpies by 0.06 eV per atom and volumes by 1.7% on average. Its competing phases and elements may have used any of our builds. Put on one zero, their energies agreed within 0.13 meV per atom in nine of ten, but about one magnetic run in fifty ended in another state."}, "notes": ["A learned potential took the relaxation's first steps, and DFT finished it. No distortion of lower symmetry was looked for, except any that an order of spins or orbitals brings, so the crystal may be unstable against one.", "The values with spin–orbit coupling rest on a further run, with no atom moved. All the others leave it out.", "The hull is built from a list of measured and predicted phases of these elements, in the same method. Most of those were relaxed by a learned potential and then loosely by DFT, which in a few left the potential's cell as it was.", "In our tests the cohesive energies of 22 transition metals missed by 0.4 eV per atom on average, and a compound carries its elements' errors in proportion.", "The states at the Fermi level are averaged over about 0.1 eV.", "A label such as K1 counts that element's sites, in the structure's order.", "The formation energy is relative to bcc K, fcc Cu, fcc Au and Cl₂ molecules.", "Our list of phases has no other structure of this formula, so none was compared.", "r²SCAN binds monovalent Cu in halides too weakly against divalent Cu and the metal, by 0.3 to 0.5 eV for each Cu atom in our tests against measurement. So it makes the real CuCl, CuBr and CuI unstable, and halides with less Cu too stable."], "caution": "Some of these results are doubtful; see the notes after them.", "structure": {"cell": {"a": 6.993, "c": 8.565}, "sites": [["K", "1a", 0, 0, 0], ["K", "2d", "1/3", "2/3", 0.343], ["Cu", "1b", 0, 0, 0.5], ["Au", "2d", "1/3", "2/3", 0.8274], ["Cl", "3e", 0.5, 0, 0], ["Cl", "6i", 0.1612, 0.8388, 0.6616]], "relaxed_in": "r²SCAN+rVV10", "before_relaxation": {"source": "a calculated one from the Alexandria database", "space_group": "P-3m1", "cell": {"a": 7.118, "c": 8.741}, "sites": [["K", "1a", 0, 0, 0], ["K", "2d", "1/3", "2/3", 0.3428], ["Cu", "1b", 0, 0, 0.5], ["Au", "2d", "1/3", "2/3", 0.8273], ["Cl", "3e", 0.5, 0, 0], ["Cl", "6i", 0.1614, 0.8386, 0.6609]]}}, "values": {"formation_energy_eV_per_atom": -1.255, "energy_above_hull_meV_per_atom": 45, "cohesive_energy_eV_per_atom": 3.01, "band_gap_eV": 0.0, "states_at_fermi_level_per_eV_per_atom": 0.17, "unenhanced_sommerfeld_coefficient_mJ_per_K2_per_mol_of_atoms": 0.41, "density_g_per_cm3": 4.09, "volume_Å3_per_atom": 24.18, "magnetic_order": "none", "formation_energy_with_spin_orbit_eV_per_atom": -1.255, "band_gap_with_spin_orbit_eV": 0.0, "states_at_fermi_level_with_spin_orbit_per_eV_per_atom": 0.17, "dimensions_of_bonding": 3, "is_polar": false, "nearest_neighbours_Å": {"Cu–Cl": 2.39, "Au–Cl": 2.5, "K–Cl": 3.43}, "neighbours": {"K1": "12 Cl (6 at 3.49 and 6 at 3.50 Å) [KCl₁₂ cuboctahedron]", "K2": "12 Cl (3 at 3.43, 6 at 3.50 and 3 at 3.56 Å) [KCl₁₂ cuboctahedron]", "Cu": "6 Cl at 2.39 Å [CuCl₆ octahedron]", "Au": "6 Cl (3 at 2.50 and 3 at 2.52 Å) [AuCl₆ octahedron]", "Cl1": "2 Au at 2.50 Å (180° apart) and 4 K (2 at 3.50 and 2 at 3.56 Å)", "Cl2": "1 Cu at 2.39 Å, 1 Au at 2.52 Å (Cu–Cl–Au 179°) and 4 K (1 at 3.43, 1 at 3.49 and 2 at 3.50 Å)"}, "lowest_mixture_of_other_formulas": [{"formula": "KAuCl4", "space_group": "P2_1/c", "share_of_atoms": 0.533, "formation_energy_eV_per_atom": -1.166, "structure_is_from": "the Materials Project"}, {"formula": "KCuCl3", "space_group": "P2_1/c", "share_of_atoms": 0.333, "formation_energy_eV_per_atom": -1.425, "structure_is_from": "the Materials Project"}, {"formula": "KCl", "space_group": "Fm-3m", "share_of_atoms": 0.089, "formation_energy_eV_per_atom": -2.288, "structure_is_from": "the Materials Project"}, {"formula": "Au", "share_of_atoms": 0.044}], "energy_above_that_mixture_meV_per_atom": 45}, "notes_on_the_results": {"notes": ["Through its 6 Cl, Cu shares corners with 6 Au. Through its 6 Cl, Au shares corners with 3 Cu and 3 Au (Au–Cl–Au 180°). That count leaves out K.", "No lower state came from starting with parallel or opposed spins. The first, coarse run had moments, which died in the relaxation.", "In our runs, under 1% of the halogen-rich crystals that began from a measured structure were metals without moments. So the real crystal may distort, split its valences or take moments, and have a gap, though HSE06 seldom opened one in such a metal's own structure."]}, "run_times": {"relaxation_and_ground_state": ["The learned potential PET-MAD, first guess at the structure, which DFT may not use (15 atoms): 11 s on 4 vCPUs (AMD EPYC).", "r²SCAN+rVV10 single point, 2 runs (15 atoms): 14 s (72 k-points, light settings) and 29 s (36 k-points, spin-polarised) on 4 vCPUs (Intel Xeon).", "r²SCAN+rVV10 single point, 12 runs: from 4 s (15 atoms, 72 k-points, spin-polarised, light settings) to 47 s (30 atoms, 36 k-points, spin-polarised, light settings) on 16 vCPUs, summing to 4.2 min.", "r²SCAN+rVV10 relaxation, 2 runs (15 atoms, 135 k-points, spin-polarised, 5 steps): 33 s each on 16 vCPUs (Intel Xeon).", "r²SCAN+rVV10 single point with band energies (15 atoms, 144 k-points, bands at 104 k-points): 36 s on 16 vCPUs (Intel Xeon).", "r²SCAN+rVV10 single point with density of states (15 atoms, 72 k-points, 576-point k-mesh for the density of states): 11 s on 16 vCPUs (Intel Xeon).", "r²SCAN+rVV10+SOC single point with density of states (15 atoms, 72 k-points, 576-point k-mesh for the density of states): 56 s on 16 vCPUs (Intel Xeon).", "Together these used 1.9 vCPU-hours."]}}